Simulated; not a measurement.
{"formula": "ZrMnPt2", "space_group": "I4/mmm", "property": "relaxed structure and formation energy", "method": {"name": "r²SCAN", "program": "our DFT code", "known_error": "On magnetic metals in our tests, it missed measured formation enthalpies by 0.08 eV per atom and volumes by 2% on average. Its competing phases and elements may have used any of our builds. Put on one zero, their energies agreed within 0.13 meV per atom in nine of ten, but about one magnetic run in fifty ended in another state."}, "notes": ["A learned potential took the relaxation's first steps, and DFT finished it. No distortion of lower symmetry was looked for, except any that an order of spins or orbitals brings, so the crystal may be unstable against one.", "The values with spin–orbit coupling rest on a further run, with no atom moved and the spins started along c. All the others leave it out. In our tests on six compounds, our DFT code and VASP differed by 0.01 eV per atom on average in the coupling's effect on the formation energy.", "The hull is built from a list of measured and predicted phases of these elements, in the same method. Most of those were relaxed by a learned potential and then loosely by DFT, which in a few left the potential's cell as it was.", "In our tests the cohesive energies of 22 transition metals missed by 0.4 eV per atom on average, and a compound carries its elements' errors in proportion.", "The states at the Fermi level are averaged over about 0.1 eV.", "The formation energy is relative to ω-Zr (lower in r²SCAN than its usual form), antiferromagnetic δ-Mn (lower in r²SCAN than its usual form) and fcc Pt.", "Our list of phases has no other structure of this formula, so none was compared.", "r²SCAN can give a metal moments that are too large, or that the real one lacks, and can choose the wrong order."], "values": {"formation_energy_eV_per_atom": -0.909, "energy_above_hull_meV_per_atom": 74, "cohesive_energy_eV_per_atom": 5.98, "band_gap_eV": 0.0, "states_at_fermi_level_per_eV_per_atom": 0.26, "unenhanced_sommerfeld_coefficient_mJ_per_K2_per_mol_of_atoms": 0.61, "density_g_per_cm3": 13.48, "volume_Å3_per_atom": 16.51, "magnetic_order": "antiferromagnetic", "kind_of_order_is_decided_in_this_method": true, "net_moment_μB_per_formula_unit": 0.0, "formation_energy_with_spin_orbit_eV_per_atom": -0.891, "band_gap_with_spin_orbit_eV": 0.0, "states_at_fermi_level_with_spin_orbit_per_eV_per_atom": 0.29, "dimensions_of_bonding": 3, "is_polar": false, "nearest_neighbours_Å": {"Mn–Pt": 2.83, "Zr–Pt": 2.83}, "neighbours": {"Zr": "8 Pt at 2.83 Å and 4 Mn at 2.92 Å [cuboctahedron]", "Mn": "8 Pt at 2.83 Å and 4 Zr at 2.92 Å [cuboctahedron]", "Pt": "4 Zr at 2.83 Å, 4 Mn at 2.83 Å and 4 Pt at 2.92 Å [cuboctahedron]"}, "lowest_mixture_of_other_formulas": [{"formula": "MnPt", "space_group": "P4/mmm", "share_of_atoms": 0.5, "formation_energy_eV_per_atom": -0.76, "structure_is_from": "the Materials Project"}, {"formula": "ZrPt", "space_group": "Cmcm", "share_of_atoms": 0.5, "formation_energy_eV_per_atom": -1.207, "structure_is_from": "the Materials Project"}], "energy_above_that_mixture_meV_per_atom": 74}, "structure": {"cell": {"a": 4.124, "c": 7.765}, "sites": [["Zr", "2a", 0, 0, 0], ["Mn", "2b", 0, 0, 0.5], ["Pt", "4d", 0, 0.5, 0.25]], "relaxed_in": "r²SCAN", "before_relaxation": {"source": "a calculated one from the Alexandria database", "space_group": "I4/mmm", "cell": {"a": 4.065, "c": 7.968}, "sites": [["Zr", "2a", 0, 0, 0], ["Mn", "2b", 0, 0, 0.5], ["Pt", "4d", 0, 0.5, 0.25]]}}, "notes_on_the_results": {"notes": ["It has no gap, as the valence and conduction bands overlap, by at least 0.50 eV.", "With spin–orbit coupling it has no gap, as the valence and conduction bands overlap by at least 0.30 eV. Without it there is none, as they overlap by at least 0.50 eV. The two overlaps come from different k-points, so a change in them needn't all be the coupling's."]}, "run_times": {"relaxation_and_ground_state": ["The learned potential PET-OMat, first guess at the structure, which DFT may not use (4 atoms): 6 s on 4 vCPUs (AMD EPYC).", "Our DFT code, r²SCAN single point, 7 runs (spin-polarised): from 7 s (4 atoms, 128 k-points) to 39 s (8 atoms, 648 k-points) on 4 vCPUs (Intel Xeon), summing to 2.1 min.", "Our DFT code, r²SCAN single point (8 atoms, 500 k-points, spin-polarised, light settings): 15 s on 16 vCPUs (Intel Xeon).", "Our DFT code, r²SCAN relaxation (4 atoms, 600 k-points, spin-polarised, 5 steps): 22 s on 4 vCPUs (Intel Xeon).", "Our DFT code, r²SCAN relaxation, 2 runs (spin-polarised): 19 s (8 atoms, 294 k-points, 6 steps) and 20 s (4 atoms, 3,456 k-points, 4 steps) on 16 vCPUs (Intel Xeon).", "Our DFT code, r²SCAN single point with band energies, 2 runs (8 atoms, 648 k-points, spin-polarised): 29 s (bands at 165 k-points) and 31 s (bands at 514 k-points) on 16 vCPUs (Intel Xeon).", "Our DFT code, r²SCAN single point with band energies (8 atoms, 648 k-points, bands at 17 k-points, spin-polarised): 35 s on 4 vCPUs (Intel Xeon).", "Our DFT code, r²SCAN single point with density of states (8 atoms, 128 k-points, 1,024-point k-mesh for the density of states, spin-polarised): 34 s on 4 vCPUs (Intel Xeon).", "Our DFT code, r²SCAN+SOC single point with density of states (8 atoms, 128 k-points, 1,024-point k-mesh for the density of states): 34 s on 16 vCPUs (Intel Xeon).", "Our DFT code, r²SCAN+SOC single point with band energies (8 atoms, 128 k-points, bands at 12 k-points): 48 s on 4 vCPUs (Intel Xeon).", "Together these used 58 vCPU-minutes."]}}